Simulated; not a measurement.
{"formula": "MoRh6Pt2", "space_group": "C2/m", "property": "plasma frequency and Fermi velocity", "method": {"name": "r²SCAN", "program": "The DFT code and BoltzTraP2 26.3.1", "known_error": "In our tests on 28 metals, its plasma frequencies missed the measured ones by 13% in the median and were mostly too high, most of all in the magnets Fe and FeSn, at 1.7 and 2.6 times the measured."}, "notes": ["BoltzTraP2 interpolated the bands from 10226 irreducible k-points. The sums over the Fermi surface are at 300 K, without spin–orbit coupling. The plasma frequency is Drude's, unscreened. All electrons are taken to have one mean free path λ, which isn't calculated. Correlations that make electrons heavier are left out."], "values": {"plasma_frequency_eV": 4.57, "rms_fermi_velocity_1e5_m_per_s": 3.38, "resistivity_times_mean_free_path_1e-16_ohm_m2": 8.96, "lowest_plasma_frequency_eV": 4.44, "highest_plasma_frequency_eV": 4.72, "resistivity_times_mean_free_path_along_best_axis_1e-16_ohm_m2": 8.45, "resistivity_times_mean_free_path_along_worst_axis_1e-16_ohm_m2": 9.31}, "structure": {"cell": {"a": 8.585, "b": 3.85, "c": 8.138, "beta": 108.11}, "sites": [["Mo", "2a", 0, 0, 0], ["Rh", "4i", 0.0008, 0, 0.3302], ["Rh", "4i", 0.335, 0, 0.1107], ["Rh", "4i", 0.3382, 0, 0.4485], ["Pt", "4i", 0.3353, 0, 0.7786]], "relaxed_in": "r²SCAN", "starting_structure": "a calculated one from the Alexandria database"}, "ground_state": {"method": "r²SCAN", "program": "dft", "energy_above_hull_meV_per_atom": 43, "magnetic_order": "none"}, "notes_on_the_results": {"notes": ["The plasma frequency is 4.72 eV at 17° from a, 4.54 at 17° from the normal to the ab plane and 4.44 along b, with a root mean square of 4.57. On their own k-mesh, these sums have 0.99 states per eV and atom at the Fermi level.", "The resistivity times λ is 8.45 × 10⁻¹⁶ Ω m² at 16° from a, 9.17 along b and 9.31 at 16° from the normal to the ab plane, with a harmonic mean of 8.96.", "The remaining notes are on the crystal's structure and ground state.", "The crystal lies 43 meV per atom above another structure of this formula, one from our own calculations in space group Fmm2."]}, "run_times": {"this_property": ["r²SCAN single point with band energies, 22 runs (9 atoms, 384 k-points): from 12 s (bands at 164 k-points) to 23 s (bands at 1,023 k-points) on 16 vCPUs (AMD EPYC), summing to 6.2 min.", "BoltzTraP2, band interpolation and Boltzmann transport, 3 runs (9 atoms, 10 bands): from 4 s (164 irreducible k-points) to 9 s (1,214 irreducible k-points) on 4 vCPUs (Intel Xeon), summing to 17 s.", "BoltzTraP2, band interpolation and Boltzmann transport, 2 runs (9 atoms, 10 bands): 37 s (3,588 irreducible k-points) and 5.6 min (10,226 irreducible k-points) on 32 vCPUs (AMD EPYC).", "Together these used 5.0 vCPU-hours."]}}